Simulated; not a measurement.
{"formula": "Na3Ba2US6", "space_group": "C2/m", "property": "refractive index and optical absorption", "method": {"name": "r²SCAN+rVV10 by independent particles, moved to HSE06's gap, without excitons, local fields, phonons or spin–orbit coupling", "program": "dft", "known_error": "We have no test on magnets, and in our tests on 54 other crystals with direct gaps over 1.2 eV, it missed the refractive index measured below the gap by 3% on average."}, "notes": ["In a magnet one shift for all transitions is crude, and those within an ion's own shell, which colour many such crystals, are missing. With uranium, spin–orbit coupling could lower the edge by anything from almost nothing to about 1.2 eV, and no value from this spectrum is corrected for that. If p, d or f levels of uranium form a band edge, spin–orbit coupling mixes them, which can brighten a weak or forbidden transition, though not one that parity forbids, and can shrink the spread between polarisations. r²SCAN+rVV10 misplaces the f levels of uranium, so the transitions from or to them are unreliable.", "Spin–orbit coupling, which is left out, splits a partly filled f shell, and may change the gap and this spectrum markedly.", "The onsets share the error of HSE06's gap. We have no test on such magnets, and in our tests on four magnetic dioxides of actinides HSE06 missed the measured gap by 0.3 eV on average.", "The remaining notes are on the crystal's structure and ground state.", "A partly filled 5f shell has several states in r²SCAN, and a calculation can end in one that is up to 0.1 eV per atom above the lowest, with another gap and another ranking of the magnetic orders.", "The ground state's moments on uranium are the spins alone, without the orbital moments that spin–orbit coupling brings. The real moments on uranium, and their order, may be quite different, or they may vanish.", "r²SCAN puts the filled 5f levels of uranium too high and the empty ones too low, so the real gap may be much wider than r²SCAN's.", "With spin–orbit coupling a gap in r²SCAN+rVV10 is usually too narrow, so it needn't be nearer the real one than the gap without.", "r²SCAN+rVV10 can choose the wrong magnetic order, or give one to a crystal that really has none."], "structure": {"cell": {"a": 7.491, "b": 13.095, "c": 6.936, "beta": 111.24}, "sites": [["Na", "2a", 0, 0, 0], ["Na", "4g", 0, 0.3458, 0], ["Ba", "4h", 0, 0.1688, 0.5], ["U", "2d", 0, 0.5, 0.5], ["S", "4i", 0.2855, 0, 0.7268], ["S", "8j", 0.2236, 0.3568, 0.7433]], "relaxed_in": "r²SCAN+rVV10", "starting_structure": "a calculated one from the Alexandria database"}, "values": {"refractive_index_at_long_wavelengths": 2.13, "electronic_permittivity": 4.52, "refractive_index_at_589_nm": 2.23, "refractive_index_at_589_nm_by_polarisation": {"perpendicular to the ab plane": 2.18, "along b": 2.25, "along a": 2.26}, "birefringence_at_long_wavelengths": 0.065, "birefringence_at_589_nm": 0.073, "abbe_number": 13, "onset_of_direct_absorption_at_1_per_μm_eV": 3.27, "onset_above_band_gap_eV": 0.5, "onset_of_direct_absorption_at_10_per_μm_eV": 3.57, "direct_absorption_at_589_nm_per_μm": 0, "efficiency_of_an_ideal_solar_cell_0.5_μm_thick_by_direct_absorption_percent": 2.9}, "ground_state": {"method": "r²SCAN+rVV10", "program": "dft", "energy_above_hull_meV_per_atom": 34, "magnetic_order": "antiferromagnetic"}, "notes_on_the_results": {"notes": ["Every transition is moved up by 1.28 eV, which makes the least direct gap 2.77 eV, as in HSE06. That is also its band gap.", "The transition across r²SCAN+rVV10's least direct gap is forbidden or nearly so: its Kane energy 2|p|²/m is under 0.01 eV. The first transition at that point whose mean Kane energy is 1 eV or more lies 2.50 eV higher.", "Direct absorption that is under 1 per μm, but can still matter in a thick piece, begins at the least direct gap of 2.77 eV.", "Some polarisation reaches 1 per μm at 3.24 eV, and at 3.35 eV all of them do, a spread of 0.11 eV. The first polarisation lies at 7° from c and the last at 10° from a, 71° apart.", "Up to 10 eV, the mean ε₂, smoothed by 0.1 eV, has peaks of 3.4 at 3.9 eV, 4.7 at 5.9 eV and 5.3 at 9.4 eV.", "Sunlight (AM1.5G) offers 3.3 mA/cm² above the band gap of 2.77 eV, of which a film 500 nm thick on a mirror, with no reflection at its front, absorbs 1.3. With only the radiative loss of a perfect absorber with that gap, a film's efficiency would be 2.9%."]}, "run_times": {"this_property": ["HSE06 single point with band energies (24 atoms, 12 k-points, bands at 5 k-points, spin-polarised): 22 min on 16 vCPUs (Intel Xeon).", "HSE06 single point with band energies (24 atoms, 12 k-points, bands at 5 k-points, spin-polarised): 5.1 min on 32 vCPUs (Intel Xeon).", "PBEsol+U single point, 2 runs (24 atoms, 9 k-points, spin-polarised): 19 to 36 s each on 4 vCPUs (Intel Xeon).", "PBEsol+U search for the lowest filling of the orbitals (24 atoms, 9 k-points, spin-polarised, light settings): 29 s on 4 vCPUs (Intel Xeon).", "r²SCAN+rVV10 single point with independent-particle optics, 2 runs (24 atoms, 60 k-points, spin-polarised): 96 s (1 k-point for the optics, 81 empty bands) and 49 min (158 empty bands, k·p interpolation between the k-points) on 16 vCPUs (Intel Xeon).", "Together these used 22 vCPU-hours."]}}